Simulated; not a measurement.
{"formula": "YAl7N8", "space_group": "Cm", "property": "self-trapping of a carrier as a small polaron", "of": {"carrier": "electron"}, "method": {"name": "r²SCAN supercell at one k-point, searched from several distortions in PBEsol, with the carrier's self-interaction avoided by taking its energy from an orbital of the distorted, neutral cell and its forces from a run with a twentieth of it, and corrected for the cell's size", "program": "VASP 6.6.1, with our DFT code for the permittivities, and pydefect 0.10.1 for the correction", "known_error": "In 34 cases in oxides and halides, of which only three were free holes, it agreed with measurement on whether a carrier traps itself."}, "notes": ["Only a few of the crystal's bonds and sites were distorted, so a trap elsewhere isn't ruled out.", "The remaining notes are on the crystal's structure and ground state.", "The gap in r²SCAN is typically 20 to 30% too narrow, by our tests."], "structure": {"cell": {"a": 10.182, "b": 6.377, "c": 7.505, "beta": 132.21}, "sites": [["Y", "2a", 0, 0, 0], ["Al", "2a", 0.0957, 0, 0.6747], ["Al", "2a", 0.5066, 0, 0.017], ["Al", "2a", 0.5782, 0, 0.6701], ["Al", "4b", 0.2526, 0.2555, 0.5069], ["Al", "4b", 0.3453, 0.2474, 0.1841], ["N", "2a", 0.219, 0, 0.0078], ["N", "2a", 0.285, 0, 0.6752], ["N", "2a", 0.7011, 0, 0.0124], ["N", "2a", 0.7467, 0, 0.6391], ["N", "4b", 0.0348, 0.2706, 0.1953], ["N", "4b", 0.4445, 0.2547, 0.5126]], "relaxed_in": "r²SCAN", "starting_structure": "an ordered model of a disordered alloy, made by putting other elements into a structure from the Materials Project or the Crystallography Open Database and relaxing it with the learned potential PET-OMat"}, "values": {"trapping_energy_eV": 0.0}, "ground_state": {"method": "r²SCAN", "program": "our DFT code", "energy_above_hull_meV_per_atom": 152, "magnetic_order": "none"}, "notes_on_the_results": {"notes": ["The supercell has 64 atoms, and its images lie 9.8 Å apart. In that cell, at one mean-value k-point, away from Γ, VASP relaxed four starting distortions with PBEsol, in which none bound the electron, and then the likeliest that hadn't stayed localised with r²SCAN. In r²SCAN, at that k-point, the undistorted cell's lowest empty orbital is 68% on N, 20% on Al and 12% on Y, counting only what lies within spheres about the atoms, which would miss much of it if it is s-like.", "No self-trapped electron was found. Held on and around one Y (one with 5 N neighbours), it costs 0.5 eV more than a free one in PBEsol. From the likeliest other starting structure it spread too far to count as localised in both functionals, even when the forces that it exerts on the atoms were artificially increased. So the trapping energy is given as 0. A large polaron, wider than the cell, isn't ruled out.", "A starting distortion around a single atom was calculated for Y and Al, and for no other element. A lower state may have been missed, since the starting structures covered three of the five sites of Al."]}, "run_times": {"this_property": ["Our DFT code, r²SCAN single point (16 atoms, 45 k-points): 6 s on 4 vCPUs (AMD EPYC).", "Our DFT code, r²SCAN DFPT Γ-point phonons, permittivity and Born charges with their ground state (16 atoms, 45 k-points, 45-point k-mesh for the density and further k-points of its own for the field's response): 26 s on 16 vCPUs (AMD EPYC).", "pydefect, finite-size charge corrections, 3 runs: 2 to 3 s each on 4 vCPUs (AMD EPYC), summing to 8 s."]}}